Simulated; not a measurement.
{"step": "Ru(PhEt)(chd)* + O* → Ru(cyclo[CH2CHCHCHCHCH])(PhEt)* + OH*", "covered_by": "O*, 12 in the cell, or 7.5 a nm²", "abbreviations": {"PhEt": "ethylbenzene, C8H10", "chd": "1,3-cyclohexadiene, C6H8"}, "face": "Ru(0001)", "about": "Part of a network of reactions for the thermal atomic layer deposition of Ru on itself. The slab was cut from the crystal at rev-vdW-DF2's lattice (a = 2.711, c = 4.276 Å), and is 6.4 Å thick, with its lowest 50% of atoms held. In rev-vdW-DF2's tests of this slab with Cl, CO and an adatom, a finer k-mesh than the energies' moved an energy of adsorption by up to 0.01 eV (0.5%), a wider cell (where the site was the same) by 0.01 eV (0.6%), and more held layers by 0.07 eV (3.3%), where the percentages are of those energies' mean size.", "method": "Plane-wave PAW DFT in our DFT code. rev-vdW-DF2 made the structures and vibrations, from starts that learned potentials proposed, and r²SCAN+rVV10, optB88-vdW and RPBE are single points on those structures. optB88-vdW is close kin to rev-vdW-DF2, so their agreement shows little. RPBE has no dispersion, so it binds large fragments too weakly, to the slab and to each other. A star marks what is adsorbed. Energies are electronic, with no zero-point energy unless they say so. PET-MAD ran with D3 dispersion. The slab is Ru100, with its lowest 50 atoms held, in a cell of 1.59 nm² by 27.5 Å, with a dipole correction. Its k-mesh is 2×2 shifted for structures and 3×3 shifted for energies, which are extrapolated from a Gaussian smearing of 0.2 eV. Each energy had a search for lower electronic states. rev-vdW-DF2's also tested for a magnet, and the other methods have spin only where it found one. In a bond or a structure the slab's atoms are marked (s) and the layer's (l), and z is from the slab's highest atom under the layer alone. Atoms count as bonded within 1.22 times the sum of their covalent radii plus 0.1 Å, and hollows of different stacking aren't told apart. Wavenumbers are with the slab held still, so by the reduced mass the stretch of a bond to one of its atoms is too low, by up to about half where that atom is much the lighter. The layer is held still too, so the stretch of a heavy atom's bond to one of its light atoms can be several times too low. The layer's copies are spectators, and whatever the equation names is added to them. Every structure has that same count, which stay whole on the slab but are arranged anew, and its energy is taken against the layer alone, as its own search arranged it, which needn't be the lowest way. What is added can squeeze the spectators into the rest of a small cell, which can cost more than on a wide face at this coverage. Only a metal atom that is added, bare or in a complex, may bond to spectators, and not if one of its ligands is their like. Any other bond to one counts as another species, and so as another step. Whether such a layer would form, or last at a process's temperature, isn't tested here. Each reactant and product is at its lowest found, in a cell of its own with the whole layer. But Ru(PhEt)(chd)* was sought by landing the free molecule, so a lower form may lie behind a barrier. A path may pass through such a form, and the values still count from the given one.", "the_layer_alone_in_rev-vdW-DF2": {"copies_by_their_bonds": {"O to 3 Ru": 12}}, "search": "The learned potential PET-MAD began 18 scans and 40 guesses with the bonds half made, tried tops in 112 further arrangements of the spectators, and refined the lowest. DFT tried 3 of its lowest paths, and a lower one may exist. Moves between sites, of the spectators too, are taken to be faster than the step.", "known_errors": ["Against 15 barriers of small molecules on Ru, Rh, Ir and NiAl, derived from measurements (three are those of functionals that match molecular beams, one of them RPBE), the mean absolute error was 0.41 eV (46% of the mean size) in rev-vdW-DF2, 0.50 (55%) in r²SCAN+rVV10, 0.35 (39%) in optB88-vdW and 0.16 (18%) in RPBE. On average rev-vdW-DF2 put the 7 from the gas 0.56 eV (77%) too low, the 5 splittings on the surface 0.29 eV (31%) too low and the 3 recombinations 0.28 eV (22%) too high. In rev-vdW-DF2, 29 differences between them of over 0.2 eV (0.87 on average) were 58% off, and 86% had the right sign. So rev-vdW-DF2 missed our pass mark (0.2 eV and 25%, with differences under 50% off and 85% right in sign). RPBE met it. Trends between faces are barely tested. No measured case had a halogen, a precursor or a large ligand, or was on Mo or a silicide.", "In all 26 whole reactions that were checked against tabulated enthalpies (of metal halides, carbonyls and RuO₄), all four methods put the way from the gaseous precursor to the film too far uphill, by a mean 1.6 to 1.9 eV a molecule (47% to 57% of the mean size). Their spread doesn't show this error, and how it's shared among the steps is unknown.", "That check is of clean faces. Among spectators only two values were checked, water's binding among O on Ru and CO's barrier to burning among O on Rh (with 0.44 of a layer, against the measured 0.5), and the mean absolute error was 0.18 eV (20% of the mean size) in rev-vdW-DF2, 0.33 (37%) in r²SCAN+rVV10, 0.18 (21%) in optB88-vdW and 0.27 (30%) in RPBE. These are too few for a pass.", "A lower arrangement may exist. A fragment that is no step's reactant has seldom had such a start.", "Of 161 random states and tops on covered faces, a search twice as long from another seed found one lower by over 0.1 eV for 29 (18%), by 1.12 eV at most, and only a higher one for 25. It found one for 1 of the 2 that had none.", "In 14 random cases with no spin in the narrower cells, VASP's r²SCAN+rVV10 gave the saddles' heights over their two ends within 0.008 eV of this program's on average (1.0% of their mean size), and 0.04 eV at worst."], "outcome": "The top is a saddle that was converged on DFT's forces, with a negative curvature along its mode. DFT relaxations from its two sides gave the structures before and after it. Those could stop at 0.05 eV/Å, so either may be a shelf and no true minimum.", "top_above_the_reactants_eV": {"covered": {"rev-vdW-DF2": 1.02, "r²SCAN+rVV10": 1.14, "optB88-vdW": 0.78, "RPBE": 0.51, "range": "0.63 eV, 73% of their mean size (0.36 eV without RPBE)"}, "clean": {"rev-vdW-DF2": 2.03, "r²SCAN+rVV10": 2.18, "optB88-vdW": 1.97, "RPBE": 1.93}}, "rise_of_the_top_from_the_clean_face_eV": {"rev-vdW-DF2": 0.14, "r²SCAN+rVV10": 0.27, "optB88-vdW": -0.1, "RPBE": -0.2, "range": "0.47 eV, 265% of their mean size (0.37 eV without RPBE)", "signs": "differ"}, "rates": {"about": "By transition-state theory, at kT/h over the highest in free energy of the top and the two sides, with no tunnelling, diffusion or count of equivalent paths. Where two fragments meet, a constant is per site, and is to be multiplied by both coverages. The adsorbate's atoms vibrate harmonically on a rigid slab, with imaginary modes and those under 50 cm⁻¹ raised to that, which understates the entropy of what is loosely bound. They leave out the layer's own vibrations and the entropy of its arrangements. The products apart have no energy here, so no rise to them is counted.", "°C": [200, 300, 400], "forward": {"rev-vdW-DF2_zero_point_change_to_the_top_eV": -0.09, "rev-vdW-DF2_prefactor_over_the_top_at_300_°C_per_s": "1.4e+13", "log10_rate_constant_per_s": {"rev-vdW-DF2": [3.2, 5.0, 6.2], "r²SCAN+rVV10": [1.9, 3.9, 5.3], "optB88-vdW": [5.8, 7.1, 8.0], "RPBE": [8.6, 9.4, 10.0], "range": [6.7, 5.5, 4.7], "range_without_RPBE": [3.9, 3.2, 2.7]}}}, "in_rev-vdW-DF2": {"apart": {"Ru(PhEt)(chd)*": "C to 1 Ru (×3)", "O*": "O to 3 Ru"}, "along_the_path": {"before": {"eV_against_the_top_on_the_structures_mesh": -0.81, "parting_C26–H28_Å": 1.1, "forming_H28–O34_Å": 2.34, "bonded": "C to 1 Ru; H to 1 Ru; O to 3 Ru"}, "top": {"eV_against_the_top_on_the_structures_mesh": 0.0, "parting_C26–H28_Å": 1.4, "forming_H28–O34_Å": 1.21, "bonded": "O to 3 Ru"}, "after": {"eV_against_the_top_on_the_structures_mesh": -0.9, "parting_C26–H28_Å": 4.5, "forming_H28–O34_Å": 0.98, "bonded": "O to 2 Ru"}}, "at_the_top": {"bonds_to_the_slab_Å": {"O34–Ru(s)": [2.08, 2.11, 2.17]}, "own_bonds_Å": {"C2–C6": 1.52, "Ru1–C9": 2.24, "C6–C9": 1.51, "Ru1–C10": 2.21, "C9–C10": 1.43, "Ru1–C12": 2.22, "C10–C12": 1.43, "Ru1–C14": 2.24, "C12–C14": 1.42, "Ru1–C16": 2.22, "C14–C16": 1.43, "Ru1–C18": 2.23, "C9–C18": 1.43, "C16–C18": 1.42, "Ru1–C20": 2.16, "Ru1–C22": 2.15, "C20–C22": 1.44, "Ru1–C24": 2.22, "C22–C24": 1.44, "C24–C26": 1.44, "C26–H28": 1.4, "C26–C29": 1.53, "Ru1–C32": 2.24, "C20–C32": 1.42, "C29–C32": 1.51, "H28–O34": 1.21}, "bader_charge_e": -0.02, "bader_charges_e": {"Ru1": 0.67, "C2": 0.03, "C6": 0.05, "C9": -0.05, "C10": -0.09, "C12": -0.08, "C14": -0.08, "C16": -0.08, "C18": -0.07, "C20": -0.09, "C22": -0.19, "C24": -0.11, "C26": -0.13, "C29": 0.07, "C32": -0.1, "O34": -0.91}, "work_function_eV": {"the_layer_alone": 6.06, "with_it": 4.06}, "wavenumbers_cm-1": "1337i 29 38 43 54 62 81 93 106 128 149 166 208 225 267 276 299 308 316 341 355 356 413 414 418 465 475 525 528 549 589 598 610 620 741 754 781 805 813 847 870 882 884 907 917 929 946 949 958 965 979 994 999 1009 1018 1058 1069 1085 1100 1117 1124 1130 1137 1167 1170 1204 1252 1269 1275 1282 1324 1353 1366 1371 1376 1392 1404 1406 1427 1436 1444 1450 1454 1475 1499 2606 2895 2912 2935 2943 2984 3005 3012 3014 3058 3066 3072 3093 3098 3102 3108 3113", "to_the_nearest_spectators_Å": ["H21–O(l) 2.27", "H25–O(l) 2.43", "H19–O(l) 2.61"], "structure_Å": "Ru1 0.00 0.00 4.46; C2 2.69 -3.14 4.02; H3 3.17 -3.83 3.31; H4 3.14 -2.15 3.86; H5 2.95 -3.49 5.04; C6 1.19 -3.13 3.79; H7 0.97 -2.89 2.73; H8 0.78 -4.15 3.93; C9 0.37 -2.20 4.66; C10 0.92 -1.51 5.79; H11 1.98 -1.61 6.01; C12 0.11 -0.65 6.59; H13 0.56 -0.11 7.42; C14 -1.25 -0.46 6.27; H15 -1.86 0.24 6.85; C16 -1.80 -1.11 5.13; H17 -2.83 -0.91 4.82; C18 -1.01 -1.99 4.35; H19 -1.43 -2.46 3.46; C20 1.52 0.71 3.11; H21 2.35 0.05 2.88; C22 0.27 0.58 2.41; H23 0.09 -0.35 1.80; C24 -0.85 1.34 2.91; H25 -1.85 1.07 2.58; C26 -0.66 2.60 3.59; H27 -1.50 2.92 4.21; H28 -0.89 3.45 2.51; C29 0.75 2.92 4.09; H30 1.27 3.62 3.41; H31 0.69 3.41 5.07; C32 1.53 1.62 4.20; H33 2.41 1.62 4.85; O34 -1.04 3.97 1.43; Ru(s) -1.05 2.60 -0.14; Ru(s) -2.37 4.88 -0.03; Ru(s) 0.20 4.83 -0.04; O(l) 2.87 -1.43 1.23; O(l) -3.83 0.93 1.17; O(l) -1.15 -3.74 1.20"}}, "notes": ["Some of the clean face's values are from a cell of another width."], "run_times": ["a search for a fragment's layers with the learned potential PET-MAD (137 atoms): 3,325 s on 16 vCPUs (AMD EPYC).", "anneals by molecular dynamics, and relaxations with a learned potential, and not DFT (112 atoms): 113 s on one shared H100.", "relaxations with a learned potential, and not DFT (112 atoms): 1 s on one shared H100.", "rev-vdW-DF2 relaxation of a slab in our DFT code, 4 runs (112 atoms): 83 to 99 s each on 16 vCPUs (AMD EPYC).", "rev-vdW-DF2 single point on a slab in our DFT code, with a search for lower electronic states, 3 runs (112 atoms): 66 to 700 s each on 16 vCPUs (AMD EPYC).", "a search for a fragment's poses with the learned potential PET-MAD (133 atoms): 677 s on 16 vCPUs (AMD EPYC).", "a search for a step's saddles with the learned potential PET-MAD, 2 runs (134 to 146 atoms): 2,608 to 2,767 s each on 16 vCPUs (AMD EPYC).", "a search for a fragment's poses among spectators with the learned potential PET-MAD (145 atoms): 494 s on 16 vCPUs (AMD EPYC).", "rev-vdW-DF2 search for a saddle and its ends in our DFT code, with the learned potential PET-MAD choosing the steps (146 atoms): 3,889 s on 16 vCPUs (AMD EPYC).", "r²SCAN+rVV10 single point on a slab in our DFT code, with a search for lower electronic states, 2 runs (112 to 146 atoms): 411 to 1,575 s each on 16 vCPUs (AMD EPYC, Intel Xeon).", "optB88-vdW single point on a slab in our DFT code, with a search for lower electronic states, 2 runs (112 to 146 atoms): 93 to 675 s each on 16 vCPUs (AMD EPYC, Intel Xeon).", "RPBE single point on a slab in our DFT code, with a search for lower electronic states, 2 runs (112 to 146 atoms): 111 to 206 s each on 16 vCPUs (AMD EPYC, Intel Xeon).", "a run of our DFT code that needed more memory (146 atoms): 521 s on 16 vCPUs (Intel Xeon).", "rev-vdW-DF2 single point on a slab in our DFT code, with a search for lower electronic states (146 atoms): 1,186 s on 32 vCPUs (Intel Xeon).", "rev-vdW-DF2 force constants of an adsorbate by finite differences in our DFT code, 6 runs (146 atoms): 1,601 to 6,198 s each on 16 vCPUs (AMD EPYC, Intel Xeon)."]}